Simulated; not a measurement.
{"reaction": "SeF → Se + F", "what": "Loss of F from selenium monofluoride as a radical, in the gas", "about": "Each species is calculated as one uncharged molecule in vacuum, in its lowest form found, whatever its form in a real solid, liquid or vapour. Molecules are chosen to fill series, and some have never been made.", "series": ["Loss of F from MF as a radical, in the gas", "Loss of X from SeX as a radical, in the gas"], "method": {"program": "The DFT code, in Gaussian basis sets, with all electrons and scalar relativity (X2C).", "structures": "Shapes, conformers and spins were searched with the learned potential OrbMol-v2. The lowest few of each spin were then relaxed in PBE0-D3(BJ), which also gave the harmonic vibrations. That used x2c-TZVPPall on C and H, and the energies' basis on other atoms.", "energies": "Single points on those structures, each with a search for lower electronic states, in x2c-TZVPPall (quadruple zeta from K on) with added diffuse functions, and with no counterpoise correction. Open shells are unrestricted, and so is a singlet where that lowers it. Each species has the spin that is lowest in ωB97M-V, which is the main method. ωB97M(2) is a double hybrid.", "CCSD(T)": "On restricted Hartree–Fock orbitals, in x2c-TZVPPall, plus MP2's change on going to x2c-QZVPPall with added diffuse functions. Hf to Hg instead have cc-pwCVTZ-PP and cc-pwCVQZ-PP, with core potentials. The valence is correlated, with any shells just under it, and the rest is frozen. It isn't extrapolated to a complete basis.", "thermal_terms": "An ideal gas at 1 bar, of rigid rotors with PBE0-D3(BJ)'s unscaled harmonic vibrations. The entropy of modes under about 100 cm⁻¹ is damped by Grimme's formula. Only one conformer counts, so entropies and free energies of floppy molecules are rough. All the methods share these terms, and the spin–orbit shift.", "charges_and_bond_orders": "Intrinsic charges and spin populations come from the DFT code's own form of intrinsic atomic orbitals, and bond orders are Wiberg–Mayer indices in similar orbitals.", "spin_orbit_coupling": "Only degenerate radicals' first-order lowering is counted, from their PBE0 orbitals, or for a free atom from the DFT code's built-in PBE atom."}, "check_against_measurements": "On 36 measured main-group bond enthalpies (nearly all to H, halogens or alkyls, and none of them to Ga or In), ωB97M-V is off by a mean of 10 kJ/mol (3.1%), and passes the marks that were set beforehand. Its changes between like molecules are 18% off, and 40 of the 40 clear ones have the right sign. The other methods' mean errors are PBE0-D3(BJ) 4.7% on 39, r²SCAN-D4 5.4% on 39, ωB97M(2) 3.3%, CCSD(T) 3.3% on 38. Cases that the two ωB97M functionals were probably fitted to don't count for those.", "check_of_the_search": "Of 139 random reactions that were searched again, with 2.5 times the effort and other random starts, 0 of 263 species and 2 of 32 saddles came out over 4 kJ/mol lower. The largest fall in a barrier was 41 kJ/mol (13%). The reaction enthalpies moved by a mean of 0.1 kJ/mol (0.04%). That leaves out 1 whose repeat hadn't ended.", "products_less_reactants": {"enthalpy_at_298_K_kJ_per_mol": {"ωB97M-V": 333.8, "PBE0-D3(BJ)": 329.6, "r²SCAN-D4": 338.4, "ωB97M(2)": 332.4, "CCSD(T)": 318.8}, "agreement": "The 5 values agree on its sign. They span 20 kJ/mol, or 6% of ωB97M-V's.", "its_parts_kJ_per_mol": {"ωB97M-V electronic energy": 337.3, "spin–orbit shift": -3.0, "PBE0-D3(BJ) zero-point energy": -4.2, "heating to 298 K": 3.7}, "PBE0-D3(BJ)_entropy_at_298_K_J_per_mol_K": 101, "ωB97M-V_Gibbs_energy_at_1_bar_kJ_per_mol": {"298 K": 304, "500 K": 283, "700 K": 261}, "D3(BJ)_dispersion's_part_of_PBE0's_value_kJ_per_mol": 1.1}, "the_broken_bond_in_PBE0-D3(BJ)": {"ligand": "F", "distances_Å": {"Se–F": 1.737}, "bond_order": 0.87, "relaxed_force_constant_N_per_m": 450, "ligand's_intrinsic_charge_e": -0.44, "ligand's_Bader_charge_e": -0.59, "electronic_energy_to_part_the_unrelaxed_fragments_kJ_per_mol": 333, "their_relaxation_afterwards_kJ_per_mol": {"the rest": 0, "the ligand": 0}}, "ceilings_on_the_rate": {"method": "A rough ceiling, as no path was searched: the equilibrium constant, times the rate at which the two products would rejoin if every collision of hard spheres 5 Å across did so, and at most kT/h. A barrier to rejoining, a change of spin or the need to line up makes the real rate lower, perhaps by powers of ten. It's the forward rate alone, in the high-pressure limit, so a small molecule at a reactor's pressure can be far slower, and a surface far faster. The rates aren't checked against measurements, and an error of 10 kJ/mol changes one 8-fold at 300 °C. The methods share their entropies, whose error can be tenfold too, and isn't in the spread.", "200 °C": {"log10_of_the_rate_per_s": {"ωB97M-V": -21.5, "PBE0-D3(BJ)": -21.1, "r²SCAN-D4": -22.0, "ωB97M(2)": -21.4, "CCSD(T)": -19.9}, "spread_across_methods_in_powers_of_ten": 2.2, "in_ωB97M-V": {"set_by": "the products' parting", "ΔH_kJ_per_mol": 335, "log10_of_the_prefactor_of_exp(−ΔH/RT)_per_s": 15.5}}, "300 °C": {"log10_of_the_rate_per_s": {"ωB97M-V": -15.1, "PBE0-D3(BJ)": -14.7, "r²SCAN-D4": -15.5, "ωB97M(2)": -15.0, "CCSD(T)": -13.7}, "spread_across_methods_in_powers_of_ten": 1.8, "in_ωB97M-V": {"set_by": "the products' parting", "ΔH_kJ_per_mol": 336, "log10_of_the_prefactor_of_exp(−ΔH/RT)_per_s": 15.5}}, "400 °C": {"log10_of_the_rate_per_s": {"ωB97M-V": -10.6, "PBE0-D3(BJ)": -10.3, "r²SCAN-D4": -10.9, "ωB97M(2)": -10.5, "CCSD(T)": -9.4}, "spread_across_methods_in_powers_of_ten": 1.5, "in_ωB97M-V": {"set_by": "the products' parting", "ΔH_kJ_per_mol": 337, "log10_of_the_prefactor_of_exp(−ΔH/RT)_per_s": 15.5}}}, "species": [{"species": "SeF", "name": "selenium monofluoride", "formula": "FSe", "spin": "doublet", "⟨S²⟩_in_ωB97M-V": 0.753, "starts_relaxed": {"by the learned potential": 8, "by DFT, until clearly higher": 1}, "in_PBE0-D3(BJ)": {"bonds_to_the_centre": [{"ligand": "F", "count": 1, "distances_Å": {"Se–F": 1.737}, "bond_order": 0.87, "relaxed_force_constant_N_per_m": 450, "ligand's_intrinsic_charge_e": -0.44}], "centre's_charge_e": {"intrinsic": 0.44, "Bader": 0.59}, "centre's_intrinsic_spin_population": 0.93, "dipole_moment_D": 1.42, "highest_filled_level_eV": -7.0, "orbital_gap_eV": 2.57, "zero_point_energy_kJ_per_mol": 4.2, "entropy_at_298_K_J_per_mol_K": 234, "strongest_harmonic_infrared_bands_[cm⁻¹,km/mol]": [[706, 71]], "atoms_Å": "Se 0.000 0.000 0.000; F -1.455 0.218 0.924"}}, {"species": "Se", "name": "selenium atom", "formula": "Se", "spin": "triplet", "⟨S²⟩_in_ωB97M-V": 2.003, "spins_tried": ["singlet", "triplet"], "electronic_energies_of_other_low_spins_over_this_one_kJ_per_mol": {"broken-symmetry singlet (a mixture of spins, with ⟨S²⟩ = 1.01 in ωB97M-V)": {"ωB97M-V": 37.3, "PBE0-D3(BJ)": 37.9, "r²SCAN-D4": 34.9, "ωB97M(2)": 42.4}}, "in_PBE0-D3(BJ)": {"centre's_intrinsic_spin_population": 2.0, "dipole_moment_D": 0.0, "highest_filled_level_eV": -6.86, "orbital_gap_eV": 2.66, "zero_point_energy_kJ_per_mol": 0.0, "entropy_at_298_K_J_per_mol_K": 177, "atoms_Å": "Se 0.000 0.000 0.000"}}, {"species": "F", "name": "fluorine atom", "formula": "F", "smiles": "[F]", "spin": "doublet", "⟨S²⟩_in_ωB97M-V": 0.752}], "run_times": ["search over shapes, conformers and spins, with the learned potential OrbMol-v2 (2 atoms): 11 s on 4 vCPUs (Intel Xeon).", "PBE0-D3(BJ) relaxations and vibrations, in the DFT code, 3 runs (1 to 2 atoms): 4 to 35 s each on 4 vCPUs (AMD EPYC).", "single points in four functionals, with PBE0's charges and bond orders, in the DFT code, 4 runs (1 to 2 atoms): 3 to 36 s each on 4 vCPUs (AMD EPYC).", "CCSD(T) in a triple-zeta basis, and MP2 in a quadruple-zeta one, in the DFT code, 3 runs (1 to 2 atoms): 4 to 13 s each on 4 vCPUs (AMD EPYC).", "PBE0-D3(BJ) single points of the two unrelaxed fragments, in the DFT code (1 atoms): 6 s on 4 vCPUs (AMD EPYC)."]}